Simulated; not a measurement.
{"material": "A free film of monoclinic (P2₁/c) Hf0.5Zr0.5O2 with (010) faces, 6 layers of cations thick, at its crystal's own lattice, with 2 × (NH3 taken up) on each face of the cell", "series": ["A free film of monoclinic (P2₁/c) Hf0.5Zr0.5O2 with (010) faces, 6 layers of cations thick, at its crystal's own lattice, with both faces ended alike. What changes is the ending.", "A free film of Hf0.5Zr0.5O2 with faces that come from the fluorite cube's {100}, 6 layers of cations thick, at its crystal's own lattice, with 2 × (NH3 taken up) on each face of the cell. What changes is the phase and its face.", "A free film of a compound in the phase monoclinic (P2₁/c) with (010) faces, 6 layers of cations thick, at its crystal's own lattice, with 2 × (NH3 taken up) on each face of the cell. What changes is the compound.", "A free film of monoclinic (P2₁/c) Hf0.5Zr0.5O2 with (010) faces, 6 layers of cations thick, at its crystal's own lattice, with n × (NH3 taken up) on each face of the cell. What changes is the number n."], "method": "Plane-wave PAW DFT in VASP 6.6.1, with static nuclei and a 600 eV cutoff, on a neutral periodic film of Zr6Hf6O24H12N4 with 14 Å of vacuum and a dipole correction. It was cut from the crystal's r²SCAN+rVV10 structure (indexed on a cell of 5.107, 5.209 and 5.268 Å at 90.0°, 99.2° and 90.0°), with a face of 5.107 × 5.268 Å at 80.8°. Hf and Zr fill alternate planes, which cross the film. Energies are on a 2×2 k-mesh that is shifted off Γ. Levels are on a 2×2 one with Γ, which can miss a band's edge, and so are HSE06's energies, as differences from r²SCAN+rVV10's. One-shot HSE06 is HSE06's energy and levels on r²SCAN+rVV10's orbitals, without self-consistency. There is no vibrational energy, substrate or electrode. The learned potential PET-MAD, with an electrostatic term of ours, relaxed 1508 arrangements of a face on 1 cut of the crystal, with the inside held, and then 47 whole films. With its steps, r²SCAN+rVV10 relaxed 2 structures, and this is the lowest that keeps the phase. The others ended +0.05 eV from it. No larger cell was searched, and no other phase unless the film fell into it. Every atom was free, with no symmetry. The other functionals' values are single points on that structure and on its crystal's. By our own marks, a film keeps its phase if at most a twentieth of its middle layers' bonds break, as few are new, and as vectors they lie within 0.42 Å of the crystal's on average. A bond that moves by over 1.2 Å counts as broken.", "known_errors": ["r²SCAN+rVV10's adsorption energies of water, with no vibrations, against 10 heats measured on oxides' powders: 39% off on average (our mark is 25%), and 10 are too large in size; the changes between them are 59% off (mark 50%), and 26 of 33 go the right way. This missed our marks.", "r²SCAN+rVV10's adsorption energies of water and ammonia, with no vibrations, against 6 from thermal desorption off single faces of TiO2 and MgO: 24% off on average (our mark is 25%), and 5 are too large in size; the changes between them are 40% off (mark 50%), and 6 of 6 go the right way. This met our marks.", "r²SCAN+rVV10's surface energies with water, against 7 measured on powders: 62% off on average (our mark is 25%), and 0 are too large in size; the changes between them are 92% off (mark 50%), and 13 of 17 go the right way. This missed our marks.", "The crystals' ionisation energies in HSE06, one-shot or self-consistent, against 9 from photoemission on oxides and GaN: 7% off on average (our mark is 10%), and 3 are too large in size; the changes between them are 71% off (mark 50%), and 24 of 27 go the right way. This missed our marks.", "A search with twice the effort, from another seed, found a lower form, by over 0.02 J/m², in 3 of 34 films with an ending or moved ions that keep their phase. The largest gain was 0.09 J/m², or 8% of their mean surface energy.", "The records give the forms so found, but a film with no such start may have missed as much.", "With hydrogen on the faces, the levels depend on which of several nearly tied arrangements is lowest. In 33 of our first 94 watered films with several forms, those within 0.1 eV of each other differed by over 0.5 eV in the vacuum's step, and by up to 1.9 eV, or 30% of an ionisation energy.", "In PBEsol, Quantum ESPRESSO's energies for each area differ from VASP's by 1.1% on average, in 82 of our bare films.", "On average over the 306 of our bare Hf0.5Zr0.5O2 films that had both, one-shot HSE06 differs from self-consistent HSE06 by 0.2% in the energy for each area, +0.05 eV (+0.6%) in the ionisation energy and +0.13 eV (+2.4%) in the gap."], "thickness_at_the_crystal's_density_nm": 1.56, "r²SCAN+rVV10_phase": "Of the 42 bonds that its middle has as cut, it has broken 0, and it has made 0 new. As vectors they lie 0.03 Å from the crystal's. The coordination there is 6.8. So it keeps its phase.", "energies": {"about": "The film's energy over that of its crystal and the gases, for the area of its two faces, so it's their mean. The cell takes up 4 NH3, as free molecules at 0 K.", "surface_energy_J_per_m2": {"r²SCAN+rVV10": 0.708, "r²SCAN": 0.699, "PBEsol": 0.59, "LDA": 0.33, "one-shot HSE06": 0.786, "HSE06": 0.779, "spread_as_percent_of_the_main_value": 64}, "the_compound's_usual_phase": "monoclinic (P2₁/c)", "the_film's_energy_over_that_phase's_crystal_and_the_gases_meV_per_cation": {"r²SCAN+rVV10": 195.6, "r²SCAN": 193.2, "PBEsol": 162.9, "LDA": 91.2, "one-shot HSE06": 217.1, "HSE06": 215.3}, "coverage": "7.53 × (NH3 taken up) per nm²", "energy_of_the_change_from_the_bare_film_eV": {"for": "each (NH3 taken up)", "r²SCAN+rVV10": -0.812, "r²SCAN": -0.635, "PBEsol": -0.668, "LDA": -1.092, "one-shot HSE06": -0.472, "HSE06": -0.477, "methods_agree_on_the_sign": "yes"}}, "r²SCAN+rVV10_stress": {"about": "The film's stress beyond its crystal's, as the mean of its two faces. It's positive where a face would shrink, and x is along the cell's first axis.", "surface_stress_N_per_m": {"xx": -1.21, "yy": 0.06, "xy": 0.12}}, "levels_eV": {"the_top's_vacuum_over_the_bottom's": {"r²SCAN+rVV10": -0.08, "r²SCAN": -0.08, "PBEsol": -0.06, "LDA": -0.06, "HSE06": -0.08}, "about_the_edges": "Against the vacuum beside each face. The film's own edges are its last filled and first empty levels, wherever in the film they lie. The crystal's edges are those of the bulk, placed by the mean potential at the middle layers' cations, so they leave out surface states and confinement.", "the_film's_own_edges": {"r²SCAN+rVV10": {"top": {"ionisation_energy": 4.52, "electron_affinity": 0.6}, "bottom": {"ionisation_energy": 4.6, "electron_affinity": 0.68}, "gap": 3.92}, "one-shot HSE06": {"top": {"ionisation_energy": 5.25, "electron_affinity": 0.62}, "bottom": {"ionisation_energy": 5.32, "electron_affinity": 0.69}, "gap": 4.63}, "HSE06": {"top": {"ionisation_energy": 5.18, "electron_affinity": 0.65}, "bottom": {"ionisation_energy": 5.26, "electron_affinity": 0.73}, "gap": 4.52}}, "the_crystal's_edges": {"r²SCAN+rVV10": {"top": {"ionisation_energy": 4.72, "electron_affinity": 0.46}, "bottom": {"ionisation_energy": 4.8, "electron_affinity": 0.54}, "gap": 4.27}, "one-shot HSE06": {"top": {"ionisation_energy": 5.46, "electron_affinity": 0.01}, "bottom": {"ionisation_energy": 5.53, "electron_affinity": 0.09}, "gap": 5.45}, "HSE06": {"top": {"ionisation_energy": 5.38, "electron_affinity": 0.03}, "bottom": {"ionisation_energy": 5.46, "electron_affinity": 0.11}, "gap": 5.35}}, "change_in_the_crystal's_ionisation_energy_from_the_bare_film_as_the_faces'_mean": {"r²SCAN+rVV10": -3.4, "one-shot HSE06": -3.39, "HSE06": -3.49, "methods_agree_on_the_sign": "yes"}}, "r²SCAN+rVV10_structure": {"about": "Coordinations are Hoppe's effective ones, with their weighted bond lengths. An anion's charge is Bader's, with its hydrogens'. A face's anions are those down to 1.2 Å under its outer layer of cations.", "space_group_within_0.05_A": "P1", "its_cut_leaves_two_like_faces": true, "the_crystal": {"coordination": 6.7, "bond_A": 2.134, "bader_charge_e": 2.66, "anions": ["4 O on 3 cations at 2.09 Å, -1.31 e", "4 O on 4 cations at 2.20 Å, -1.36 e"]}, "layers_of_cations_from_the_top": {"coordination": [6.5, 6.7, 6.7, 6.8, 6.7, 6.5], "bond_A": [2.148, 2.136, 2.135, 2.136, 2.135, 2.148], "bader_charge_e": [2.62, 2.66, 2.66, 2.66, 2.66, 2.62]}, "spacings_between_them_A": [2.605, 2.609, 2.601, 2.611, 2.605], "their_changes_from_the_crystal's_percent": [0.0, 0.2, -0.1, 0.3, 0.0], "each_face's_anions_and_any_foreign_ones_inside": {"top": ["1 NH2 on 2 cations at 2.25 Å, -0.61 e", "1 NH3 on 1 cation at 2.41 Å, +0.06 e", "1 O on 2 cations at 2.03 Å, -1.28 e", "1 O on 3 cations at 2.14 Å, -1.33 e", "1 OH on 2 cations at 2.19 Å, -0.72 e"], "bottom": ["1 NH2 on 2 cations at 2.24 Å, -0.60 e", "1 NH3 on 1 cation at 2.46 Å, +0.05 e", "1 O on 2 cations at 2.03 Å, -1.28 e", "1 O on 3 cations at 2.13 Å, -1.33 e", "1 OH on 2 cations at 2.20 Å, -0.72 e"]}, "cell_A": [[5.107, 0.0, 0.0], [0.842, 5.201, 0.0], [0.0, 0.0, 32.7]], "fractional_positions": {"H": "0.2695 0.6647 0.7862; 0.9938 0.8838 0.7835; 0.9895 0.5747 0.7730; 0.4999 0.0806 0.7673; 0.6824 0.8065 0.7533; 0.2018 0.2945 0.7291; 0.1945 0.8000 0.2718; 0.6868 0.3175 0.2482; 0.5035 0.5908 0.2339; 0.9858 0.0742 0.2266; 0.9973 0.3805 0.2150; 0.2702 0.1576 0.2138", "N": "0.0966 0.7215 0.7711; 0.5656 0.9663 0.7433; 0.5670 0.4764 0.2579; 0.0957 0.2190 0.2282", "O": "0.4885 0.4683 0.7326; 0.0701 0.1795 0.7264; 0.9191 0.8192 0.6794; 0.4448 0.0221 0.6599; 0.4469 0.5312 0.6580; 0.9253 0.3341 0.6442; 0.0766 0.6734 0.5951; 0.5569 0.9857 0.5826; 0.5579 0.4908 0.5782; 0.0831 0.1708 0.5640; 0.9309 0.8371 0.5154; 0.4502 0.5267 0.5016; 0.4515 0.0223 0.4997; 0.9255 0.3395 0.4846; 0.0773 0.6724 0.4359; 0.5582 0.9871 0.4231; 0.5560 0.4905 0.4187; 0.0806 0.1706 0.4052; 0.9311 0.8346 0.3556; 0.4486 0.0284 0.3433; 0.4444 0.5283 0.3414; 0.9154 0.3270 0.3210; 0.0622 0.6859 0.2737; 0.4931 0.9745 0.2684", "Hf": "0.2854 0.7913 0.7052; 0.7303 0.7127 0.6269; 0.2827 0.7972 0.5468; 0.7272 0.7149 0.4673; 0.2794 0.7981 0.3878; 0.7080 0.7254 0.3070", "Zr": "0.7083 0.2239 0.6942; 0.2783 0.2971 0.6132; 0.7279 0.2151 0.5337; 0.2820 0.2972 0.4542; 0.7314 0.2149 0.3739; 0.2854 0.2931 0.2954"}}, "run_times": ["a crystal's r²SCAN+rVV10 relaxation in VASP, with steps from PET-MAD (12 atoms): 255 s on 16 vCPUs (AMD EPYC).", "a search of the faces with the learned potential PET-MAD, 5 runs (36 to 52 atoms): 128 to 736 s each on 16 vCPUs (AMD EPYC, Intel Xeon).", "a film's r²SCAN+rVV10 relaxation in VASP, with steps from PET-MAD, 3 runs (36 to 52 atoms): 516 to 652 s each on 16 vCPUs (AMD EPYC, Intel Xeon).", "relaxations with the learned potential PET-MAD, 3 runs (36 to 52 atoms): 21 to 30 s each on 8 vCPUs (AMD EPYC, Intel Xeon).", "a film's single points in VASP, in r²SCAN+rVV10, r²SCAN, PBEsol and the LDA, with Bader's charges by critic2, 2 runs (36 to 52 atoms): 613 to 692 s each on 16 vCPUs (AMD EPYC, Intel Xeon).", "a film's one-shot HSE06 single point in VASP, after one in r²SCAN+rVV10, 2 runs (36 to 52 atoms): 365 to 643 s each on 16 vCPUs (AMD EPYC).", "a film's HSE06 single point in VASP, after one in r²SCAN+rVV10, 2 runs (36 to 52 atoms): 1,974 to 3,574 s each on 32 vCPUs (AMD EPYC).", "a crystal's single points in VASP, in r²SCAN+rVV10, r²SCAN, PBEsol and the LDA, with Bader's charges by critic2 (12 atoms): 145 s on 8 vCPUs (Intel Xeon).", "a crystal's one-shot HSE06 single point in VASP, after one in r²SCAN+rVV10, 2 runs (12 atoms): 94 to 210 s each on 8 vCPUs (AMD EPYC, Intel Xeon).", "a crystal's HSE06 single point in VASP, after one in r²SCAN+rVV10 (12 atoms): 1,157 s on 16 vCPUs (AMD EPYC).", "a crystal's single points in VASP, in r²SCAN+rVV10, r²SCAN, PBEsol and the LDA, with Bader's charges by critic2 (12 atoms): 322 s on 16 vCPUs (AMD EPYC).", "a crystal's HSE06 single point in VASP, after one in r²SCAN+rVV10 (12 atoms): 929 s on 32 vCPUs (AMD EPYC).", "a molecule's r²SCAN+rVV10 relaxation in VASP, and its single points in the other functionals (4 atoms): 344 s on 16 vCPUs (Intel Xeon)."]}